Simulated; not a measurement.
{"material": "Pnma PtSi(011) on P6₃/m Ti₃Se₄(11-20)", "family": "joints between two conductors", "design": {"substrate": "Ti3Se4", "film": "PtSi", "fit": 1}, "method": "One abrupt interface between two stoichiometric slabs in vacuum, at 0 K, with the film strained to the substrate. Indices are on the axes of each space group's standard setting. Each crystal was relaxed beforehand in r²SCAN+rVV10 in VASP. The learned potential PET-MAD ranked its faces and endings, and with D3 chose the arrangement, and but for magnetic metals and some other magnets set the film's thinning and inner displacements and each slab's far face, which DFT holds as they are. r²SCAN+rVV10 in our DFT code (PAW, 480 eV, dipole correction) relaxed up to 6 Å on each side of the interface, and the same atoms of each slab alone, for up to three pairs of endings. The values are those of the pair with the highest work of separation less the cost of its two cuts, which is the potential's less what the bare slabs gain in DFT.", "check_against_measurements": {"summary": "The works were compared with published values for 30 pairs. The 6 pairs of solid elements, whose values rest on estimated surface energies, were 0.27 J/m² off (root mean square), but the 24 of a metal on a carbide, nitride or boride, mostly measured as liquid drops and then raised by 28% (the median by which the solid metals' calculated surface energies exceed their liquids' measured surface tensions), were 1.3 J/m² too high on average, and their differences hardly beat predicting none (1.15 against 1.26 J/m²). The work functions of 41 faces, nearly all of elements, were 0.31 eV off, and 0.11 eV too low on average. Works between other compounds, and the distance, are unchecked. About a fifth of the library was added after this comparison: most of its magnets, ordered alloys and semimetals, every crystal of over 24 atoms, and those with Pr, Nd or a noble gas.", "properties": {"work of separation": {"bar": "missed, with an error in a change of 1.18 J/m², against a bar of 0.45 and 1.44 for predicting no change", "least_change_taken_as_resolved": "1.45 J/m²"}, "contact potential": {"bar": "missed, with an error in a change of 0.41 eV, against a bar of 0.30 and 0.82 for predicting no change", "least_change_taken_as_resolved": "0.45 eV"}}}, "warnings": ["Nothing tests how far the two crystals would react in time, or whether this interface could be grown. Other faces, endings or oxygen contents can give very different values."], "caution": "Some of these results are doubtful; see the notes after them.", "substrate": {"formula": "Ti3Se4", "space_group": "P6_3/m", "lattice_lengths_A": [9.857, 9.857, 3.568], "face": "(11-20)", "cells_in_the_ending": 1, "outer_planes_before_relaxing": "Se, Ti at 0.8 Å, TiSe at 1.2 Å, TiSe₂ at 1.9 Å (the cut goes through a plane of Se₂, and leaves it partly filled, with Se)", "on_the_relaxed_bare_face": "each element's outermost atom lies at a depth of 0.0 Å for Se and 1.1 Å for Ti", "bare_work_function_eV": 4.46}, "film": {"formula": "PtSi", "space_group": "Pnma", "lattice_lengths_A": [5.611, 3.606, 5.932], "face": "(011)", "cells_in_the_ending": 1, "outer_planes_before_relaxing": "Si₂, Pt₂ at 0.9 Å, Pt₂ at 1.2 Å, Si₂ at 2.1 Å", "on_the_relaxed_bare_face": "each element's outermost atom lies at a depth of 0.0 Å for Si and 0.9 Å for Pt", "note": "The lattice lengths are the unstrained crystal's, and the bare levels the strained film's.", "bare_work_function_eV": 5.01}, "fit": "3 cells of PtSi(011) on 2 of Ti₃Se₄(11-20), with [01-1] along [0001], in 121.8 Å² and 180 atoms; the film is strained by +2.8% and +1.4% in the plane and −1.7% along its normal", "values": {"work_of_separation_J_per_m2": 0.86, "shortest_distance_across_A": 2.43, "contact_potential_eV": 0.55}, "standard_errors": {}, "definitions": {"work_of_separation_J_per_m2": "The energy to part the interface into two relaxed slabs, with the film still strained.", "shortest_distance_across_A": "The shortest distance between an atom of the substrate and one of the film.", "contact_potential_eV": "The film's work function less the substrate's, on the bare faces that join."}, "search": ["the learned potential PET-MAD, with D3's dispersion, relaxed 32 placings, and has a work of separation of 0.98 J/m² for this one", "Ti₃Se₄ ends, before relaxing and in one cell of its face, in Se, Ti at 0.8 Å, TiSe at 1.2 Å, TiSe₂ at 1.9 Å (the cut goes through a plane of Se₂, and leaves it partly filled, with Se)", "PtSi ends, before relaxing and in one cell of its face, in Si₂, Pt₂ at 0.9 Å, Pt₂ at 1.2 Å, Si₂ at 2.1 Å"], "other_endings": [], "bonding": "shortest distance across 2.43 Å (Si–Se, the film's atom first); contacts within 1.17 times their covalent radii and 0.7 Å of both atoms' shortest: Si–Se 0.8 per nm² at 2.43 Å, Si–Ti 6.6 per nm² at 2.50–3.08 Å, Pt–Se 2.5 per nm² at 2.57–2.76 Å, Pt–Ti 4.1 per nm² at 3.09–3.20 Å", "structure": {"cell_A": [[7.136, 0.0, 0.0], [0.0, 17.073, 0.0], [0.0, 0.0, 40.32]], "symbols": "Se Ti Ti Se Se Ti Se Se Ti Se Se Ti Ti Se Se Ti Ti Se Se Ti Se Se Ti Se Se Ti Ti Se Se Ti Ti Se Se Ti Se Se Ti Se Se Ti Ti Se Se Ti Ti Se Se Ti Se Se Ti Se Se Ti Ti Se Se Ti Ti Se Se Ti Se Se Ti Se Se Ti Ti Se Se Ti Ti Se Se Ti Se Se Ti Se Se Ti Ti Se Si Si Pt Pt Pt Pt Si Si Si Si Pt Pt Pt Pt Si Si Si Si Pt Pt Pt Pt Si Si Si Si Pt Pt Pt Pt Si Si Si Si Pt Pt Pt Pt Si Si Si Si Pt Pt Pt Pt Si Si Si Si Pt Pt Pt Pt Si Si Si Si Pt Pt Pt Pt Si Si Si Si Pt Pt Pt Pt Si Si Si Si Pt Pt Pt Pt Si Si Si Si Pt Pt Pt Pt Si Si Si Si Pt Pt Pt Pt Si Si", "substrate_atoms": 84, "positions_from_the_learned_potential_A": [[2.67, 2.79, 7.07], [0.89, 1.24, 8.18], [0.89, 4.06, 8.59], [2.67, 11.96, 8.39], [2.68, 16.48, 8.21], [2.67, 14.22, 9.3], [2.67, 5.82, 9.09], [0.89, 2.33, 10.39], [0.89, 11.78, 10.21], [0.89, 9.04, 10.35], [0.89, 14.28, 10.97], [2.67, 4.1, 11.0], [2.68, 7.46, 11.3], [0.89, 5.7, 12.06], [2.67, 11.41, 12.08], [0.89, 9.66, 12.84], [0.89, 12.9, 13.2], [2.68, 3.0, 13.33], [2.68, 8.12, 13.8], [2.68, 5.48, 13.96], [2.68, 14.5, 14.06], [0.89, 11.11, 15.04], [0.89, 3.05, 15.14], [0.89, 0.42, 15.3], [0.89, 5.54, 15.77], [2.68, 12.71, 15.9], [2.68, 15.97, 16.3], [0.87, 14.23, 17.02], [2.68, 2.8, 17.01], [0.89, 1.08, 17.79], [0.87, 4.36, 18.03], [2.75, 11.58, 18.28], [2.66, 16.64, 18.8], [2.6, 13.98, 18.89], [2.68, 5.97, 18.62], [0.82, 2.74, 19.94], [1.02, 11.02, 20.1], [0.92, 8.92, 18.71], [0.93, 13.59, 20.72], [2.47, 4.53, 20.78], [2.74, 8.09, 20.2], [0.97, 6.61, 21.23], [6.24, 2.79, 7.07], [4.46, 1.24, 8.18], [4.46, 4.06, 8.59], [6.24, 11.96, 8.39], [6.24, 16.48, 8.21], [6.24, 14.22, 9.3], [6.24, 5.82, 9.09], [4.46, 2.33, 10.39], [4.46, 11.78, 10.21], [4.46, 9.04, 10.35], [4.46, 14.28, 10.97], [6.24, 4.1, 11.0], [6.24, 7.46, 11.3], [4.46, 5.7, 12.06], [6.24, 11.41, 12.08], [4.46, 9.66, 12.84], [4.46, 12.9, 13.2], [6.24, 3.0, 13.33], [6.24, 8.12, 13.8], [6.24, 5.48, 13.96], [6.24, 14.5, 14.06], [4.46, 11.11, 15.04], [4.46, 3.05, 15.14], [4.46, 0.42, 15.3], [4.46, 5.54, 15.77], [6.24, 12.71, 15.9], [6.24, 15.98, 16.31], [4.47, 14.23, 17.05], [6.24, 2.79, 16.99], [4.45, 1.07, 17.79], [4.48, 4.36, 18.04], [6.29, 11.64, 18.36], [6.24, 16.67, 18.82], [6.29, 14.05, 18.98], [6.27, 6.06, 18.57], [4.42, 2.8, 19.98], [4.49, 11.05, 20.11], [4.59, 8.92, 18.73], [4.38, 13.76, 20.65], [6.19, 4.59, 20.6], [6.31, 8.15, 20.4], [4.5, 6.42, 21.23], [1.82, 12.04, 33.24], [5.39, 12.87, 33.25], [0.37, 13.87, 32.49], [3.94, 11.04, 32.48], [3.31, 13.83, 32.27], [6.88, 16.77, 32.27], [1.84, 15.67, 31.59], [5.41, 14.93, 31.6], [3.58, 12.1, 30.38], [0.02, 12.83, 30.38], [2.11, 13.87, 29.54], [5.69, 11.06, 29.54], [5.08, 13.93, 29.34], [1.51, 16.68, 29.33], [3.63, 15.72, 28.48], [0.04, 14.9, 28.49], [5.38, 12.02, 27.33], [1.78, 12.8, 27.36], [3.87, 13.8, 26.54], [0.32, 11.06, 26.37], [6.85, 13.88, 26.4], [3.33, 16.68, 26.32], [5.44, 15.7, 25.54], [1.82, 14.91, 25.5], [6.89, 12.03, 24.17], [3.52, 12.84, 24.27], [5.69, 14.01, 23.79], [1.83, 11.12, 23.55], [1.46, 13.98, 23.34], [5.11, 16.76, 23.4], [0.05, 15.85, 22.51], [3.69, 14.91, 22.67], [1.82, 6.35, 33.24], [5.39, 7.18, 33.25], [0.37, 8.18, 32.49], [3.94, 5.35, 32.48], [3.31, 8.14, 32.27], [6.88, 11.08, 32.27], [1.84, 9.98, 31.59], [5.41, 9.24, 31.6], [3.58, 6.41, 30.38], [0.02, 7.14, 30.38], [2.11, 8.18, 29.54], [5.69, 5.37, 29.54], [5.08, 8.24, 29.34], [1.51, 10.99, 29.33], [3.63, 10.03, 28.48], [0.04, 9.21, 28.49], [5.38, 6.4, 27.37], [1.82, 7.22, 27.35], [3.92, 8.2, 26.52], [0.4, 5.4, 26.61], [6.88, 8.23, 26.33], [3.32, 10.99, 26.24], [5.4, 9.93, 25.34], [1.84, 9.22, 25.34], [0.17, 6.44, 24.37], [3.73, 7.28, 24.23], [5.93, 8.27, 23.55], [2.32, 5.21, 23.76], [1.7, 8.13, 23.21], [4.77, 11.0, 23.24], [6.8, 10.14, 22.19], [3.0, 9.93, 21.88], [1.82, 0.66, 33.24], [5.39, 1.49, 33.25], [0.37, 2.49, 32.49], [3.94, 16.73, 32.48], [3.31, 2.45, 32.27], [6.88, 5.39, 32.27], [1.84, 4.29, 31.59], [5.41, 3.55, 31.6], [3.58, 0.72, 30.38], [0.02, 1.45, 30.38], [2.11, 2.49, 29.54], [5.69, 16.75, 29.54], [5.08, 2.55, 29.34], [1.51, 5.3, 29.33], [3.63, 4.34, 28.48], [0.04, 3.52, 28.49], [5.41, 0.67, 27.37], [1.85, 1.46, 27.37], [3.98, 2.46, 26.56], [0.39, 16.76, 26.55], [6.92, 2.53, 26.34], [3.33, 5.37, 26.4], [5.46, 4.32, 25.56], [1.92, 3.54, 25.58], [0.09, 0.66, 24.32], [3.69, 1.43, 24.32], [5.81, 2.54, 23.61], [2.17, 16.69, 23.48], [1.6, 2.4, 23.5], [5.19, 5.37, 23.47], [0.25, 4.27, 22.78], [3.74, 3.41, 22.66]], "relaxed_positions_A": [[2.67, 2.79, 7.07], [0.89, 1.24, 8.18], [0.89, 4.06, 8.59], [2.67, 11.96, 8.39], [2.68, 16.48, 8.21], [2.67, 14.22, 9.3], [2.67, 5.82, 9.09], [0.89, 2.33, 10.39], [0.89, 11.78, 10.21], [0.89, 9.04, 10.35], [0.89, 14.28, 10.97], [2.67, 4.1, 11.0], [2.68, 7.46, 11.3], [0.89, 5.7, 12.06], [2.67, 11.41, 12.08], [0.89, 9.66, 12.84], [0.89, 12.9, 13.2], [2.68, 3.0, 13.33], [2.68, 8.12, 13.8], [2.68, 5.48, 13.96], [2.68, 14.5, 14.06], [0.89, 11.11, 15.04], [0.89, 3.05, 15.14], [0.89, 0.42, 15.3], [0.89, 5.54, 15.77], [2.68, 12.71, 15.9], [2.68, 15.94, 16.29], [0.87, 14.23, 17.01], [2.69, 2.81, 17.0], [0.9, 1.11, 17.76], [0.88, 4.33, 18.02], [2.72, 11.56, 18.25], [2.66, 16.63, 18.78], [2.6, 13.98, 18.88], [2.7, 5.95, 18.65], [0.88, 2.72, 19.95], [1.0, 11.06, 20.07], [0.89, 8.92, 18.72], [0.93, 13.59, 20.73], [2.48, 4.53, 20.82], [2.69, 8.15, 20.25], [1.0, 6.58, 21.27], [6.24, 2.79, 7.07], [4.46, 1.24, 8.18], [4.46, 4.06, 8.59], [6.24, 11.96, 8.39], [6.24, 16.48, 8.21], [6.24, 14.22, 9.3], [6.24, 5.82, 9.09], [4.46, 2.33, 10.39], [4.46, 11.78, 10.21], [4.46, 9.04, 10.35], [4.46, 14.28, 10.97], [6.24, 4.1, 11.0], [6.24, 7.46, 11.3], [4.46, 5.7, 12.06], [6.24, 11.41, 12.08], [4.46, 9.66, 12.84], [4.46, 12.9, 13.2], [6.24, 3.0, 13.33], [6.24, 8.12, 13.8], [6.24, 5.48, 13.96], [6.24, 14.5, 14.06], [4.46, 11.11, 15.04], [4.46, 3.05, 15.14], [4.46, 0.42, 15.3], [4.46, 5.54, 15.77], [6.24, 12.71, 15.9], [6.24, 15.94, 16.29], [4.46, 14.22, 17.05], [6.24, 2.79, 16.99], [4.45, 1.09, 17.77], [4.49, 4.35, 18.06], [6.26, 11.63, 18.35], [6.25, 16.67, 18.79], [6.3, 14.05, 18.97], [6.3, 6.05, 18.59], [4.47, 2.81, 20.01], [4.4, 11.09, 20.08], [4.6, 8.91, 18.83], [4.35, 13.79, 20.65], [6.28, 4.6, 20.65], [6.39, 8.14, 20.55], [4.53, 6.41, 21.26], [1.77, 12.07, 33.31], [5.34, 12.89, 33.32], [0.31, 13.9, 32.56], [3.89, 11.06, 32.56], [3.26, 13.86, 32.34], [6.82, 16.79, 32.35], [1.79, 15.69, 31.67], [5.36, 14.96, 31.67], [3.53, 12.12, 30.45], [-0.04, 12.85, 30.45], [2.06, 13.89, 29.62], [5.63, 11.08, 29.62], [5.02, 13.96, 29.42], [1.46, 16.71, 29.41], [3.57, 15.75, 28.56], [-0.01, 14.92, 28.57], [5.39, 12.01, 27.39], [1.81, 12.83, 27.41], [3.91, 13.78, 26.56], [0.33, 11.09, 26.46], [6.87, 13.92, 26.47], [3.32, 16.66, 26.39], [5.43, 15.67, 25.6], [1.81, 14.92, 25.55], [6.96, 12.04, 24.21], [3.58, 12.82, 24.28], [5.72, 13.99, 23.81], [1.94, 11.1, 23.73], [1.47, 13.97, 23.41], [5.1, 16.72, 23.48], [0.03, 15.8, 22.52], [3.68, 14.89, 22.71], [1.77, 6.38, 33.31], [5.34, 7.2, 33.32], [0.31, 8.21, 32.56], [3.89, 5.37, 32.56], [3.26, 8.16, 32.34], [6.82, 11.1, 32.35], [1.79, 10.0, 31.67], [5.36, 9.27, 31.67], [3.53, 6.43, 30.45], [-0.04, 7.16, 30.45], [2.06, 8.2, 29.62], [5.63, 5.39, 29.62], [5.02, 8.26, 29.42], [1.46, 11.02, 29.41], [3.57, 10.06, 28.56], [-0.01, 9.23, 28.57], [5.39, 6.43, 27.44], [1.82, 7.24, 27.43], [3.91, 8.17, 26.58], [0.38, 5.44, 26.67], [6.88, 8.26, 26.41], [3.32, 10.97, 26.36], [5.39, 9.95, 25.37], [1.83, 9.23, 25.43], [0.15, 6.49, 24.42], [3.72, 7.33, 24.25], [5.9, 8.27, 23.59], [2.28, 5.28, 23.81], [1.66, 8.21, 23.28], [4.88, 11.0, 23.24], [6.98, 10.1, 22.28], [3.0, 10.01, 21.91], [1.77, 0.69, 33.31], [5.34, 1.51, 33.32], [0.31, 2.52, 32.56], [3.89, 16.75, 32.56], [3.26, 2.47, 32.34], [6.82, 5.41, 32.35], [1.79, 4.31, 31.67], [5.36, 3.58, 31.67], [3.53, 0.74, 30.45], [-0.04, 1.47, 30.45], [2.06, 2.51, 29.62], [5.63, 16.77, 29.62], [5.02, 2.57, 29.42], [1.46, 5.33, 29.41], [3.57, 4.37, 28.56], [-0.01, 3.54, 28.57], [5.4, 0.69, 27.42], [1.85, 1.49, 27.43], [3.96, 2.44, 26.57], [0.37, 16.81, 26.61], [6.91, 2.58, 26.42], [3.33, 5.36, 26.46], [5.43, 4.34, 25.63], [1.9, 3.58, 25.63], [0.07, 0.63, 24.33], [3.67, 1.42, 24.32], [5.79, 2.52, 23.67], [2.18, 16.68, 23.61], [1.55, 2.42, 23.58], [5.15, 5.37, 23.53], [0.21, 4.3, 22.89], [3.7, 3.44, 22.76]], "largest_force_eV_per_A": 0.05}, "notes_on_the_results": {"warnings": ["The joined cell has rearranged, moving an atom of Se in Ti₃Se₄ by 1.5 Å and an atom of Si in PtSi by 1.3 Å, and another search could end elsewhere."]}, "run_times": ["structure search with the learned potential PET-MAD and D3 (180 atoms): 321 s on 16 vCPUs (Intel Xeon).", "r²SCAN+rVV10 relaxation of a slab in our DFT code, 3 runs (84 to 180 atoms): 182 to 517 s each on 16 vCPUs (Intel Xeon).", "r²SCAN+rVV10 single point of a slab in our DFT code, 3 runs (84 to 180 atoms): 160 to 892 s each on 16 vCPUs (Intel Xeon)."]}